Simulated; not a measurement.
{"material": "amorphous SiO₂/largely crystalline HfO₂ with an oxide layer of 50% B and 50% La", "family": "dipole layers between amorphous silica and largely crystalline hafnia", "design": {"dopant": "B", "codopant": "La", "share": 50}, "added_cations_1e14_per_cm2": {"B": 3.63, "La": 3.63}, "method": "Learned potentials made this structure. NEP89 quenched the two films, and PET-MAD relaxed them, and then, with every mass set to 25 u, melted the middle of the stack at 5000 K, held it at 3200 K for 4.5 ps, cooled it to 1400 K in 9 ps and then to 100 K, and relaxed it. r²SCAN at 500 eV (PAW, Γ point, dipole correction) then relaxed it for up to 12 steps, towards 0.12 eV/Å. Atoms tagged 0 stayed where the potentials put them, and those tagged 2 moved as one body. The undoped stacks' and crystalline oxides' values were calculated beforehand in the DFT code, with the same PAW files. A threshold shift is the vacuum step of a blank, which is the same stack with a layer of HfO₂, less this stack's.", "check_against_measurements": "This method missed its check: for six elements, differences between mean shifts were 0.32 V off, where 0.25 was allowed and predicting no change gives 0.44. That supports a large change's direction, and not its size. The other quantities are unchecked.", "limits": "There is no silicon channel, gate metal or fixed charge, and the layer was put at the interface by hand. The potentials have no explicit long-range electrostatics. PET-MAD's energies favour large dipoles more than r²SCAN's do, so it probably exaggerates differences between layers. The slab's free faces can set its gap. The melt's height is fixed by an assumed volume for each oxide, which the added thickness mostly repeats.", "note": "This is one small glass. Its step scatters from glass to glass by 0.6 to 1.2 V, depending on the layer, so only the mean of many is a prediction. A state's shares are as the DFT code divides it among the atoms, and another division would give other shares.", "zero_of_the_shifts": "The blank only adds HfO₂ to HfO₂, which should shift nothing, yet its vacuum step lies 0.26 ± 0.05 V from that of the stack with no layer, for an unknown cause. So the zero of these shifts is unsure by about that much, and those from the blank were mostly more negative than the measured ones.", "threshold_shift_of_all_cells_V": {"mean": -0.439, "standard_error": 0.071, "cells": 127, "mean_from_the_stack_with_no_layer": -0.179}, "r2SCAN": {"vacuum_step_hafnia_less_silica_eV": -1.493, "slab_gap_eV": 4.07, "highest_filled_state_shares": {"Si": 0.0, "O": 0.94, "Hf": 0.02, "B": 0.02, "La": 0.02}, "lowest_empty_state_shares": {"Si": 0.0, "O": 0.43, "Hf": 0.57, "B": 0.0, "La": 0.0}, "threshold_shift_V": -0.528, "largest_force_left_eV_per_angstrom": 0.114, "dopants": {"B": {"effective_coordination_number": 2.9, "oxygen_bond_angstrom": 1.37, "share_of_its_oxygens_on_Si": 0.27, "share_of_its_oxygens_on_Hf": 0.45}, "La": {"effective_coordination_number": 4.56, "oxygen_bond_angstrom": 2.36, "share_of_its_oxygens_on_Si": 0.5, "share_of_its_oxygens_on_Hf": 0.38}}, "Si_O_Si_bridges": 43, "oxygens_on_one_Si": 10, "O_O_bonds": 0}, "structure_from_the_learned_potentials": {"cell_angstrom": [10.5, 10.5, 29.0], "elements": "Si O Si O Si O Si Si O O O Si O Si O O O Si O O O O Si O Si O O O O Si O O O O O O Si Si Si Si Si O O O O O Si O O O O O O O O O Si O O O Si Si O O O Si O Si O O Si Si O O Hf Hf O O Hf O Hf O O O O Hf Hf O Hf O Hf O O Hf O O O O O Hf O Hf O O O O Hf O O O O Hf O O Hf O O Hf Hf O O Hf O Hf Hf O Hf O O O Hf O O O Hf O O O O O O Hf Hf O O B La B O O B B O O O La O O O La O O La O", "tags": "01010000111111011111110110011001001011101000011110000010000101001101001012122112212112211222111221112121111122121111221112221212122122122212122211111111111111111111", "positions_angstrom": [[3.743, 9.258, 7.135], [4.734, 1.618, 10.865], [0.996, 9.025, 6.294], [4.258, 9.816, 12.067], [5.669, 6.847, 7.301], [3.729, 0.395, 7.349], [1.188, 6.043, 5.974], [9.689, 3.949, 5.743], [7.855, 6.363, 12.803], [3.982, 6.177, 15.335], [9.028, 1.147, 12.432], [8.723, 1.167, 9.162], [1.458, 7.223, 9.892], [1.327, 3.794, 10.703], [6.398, 7.084, 8.726], [1.892, 7.449, 12.622], [5.552, 1.209, 13.379], [7.644, 4.921, 12.001], [0.264, 4.423, 9.67], [8.932, 10.377, 10.137], [6.255, 4.244, 12.474], [3.55, 3.457, 14.718], [3.985, 4.706, 6.096], [6.766, 10.486, 11.496], [5.283, 0.504, 11.916], [5.349, 4.508, 5.17], [6.988, 3.467, 7.004], [0.505, 2.709, 11.58], [5.718, 9.4, 14.88], [10.188, 5.199, 8.409], [9.614, 4.097, 7.37], [8.791, 9.04, 12.58], [8.946, 6.193, 8.693], [3.477, 3.138, 6.334], [1.642, 5.115, 11.622], [4.702, 2.614, 8.416], [5.382, 0.507, 14.845], [8.706, 7.518, 11.975], [4.217, 2.845, 9.954], [4.295, 1.884, 7.031], [9.406, 2.538, 11.66], [2.595, 9.152, 5.986], [4.532, 5.652, 7.346], [8.241, 4.316, 5.038], [0.747, 9.041, 7.904], [2.589, 3.053, 10.034], [2.871, 2.005, 14.709], [7.947, 7.776, 10.58], [10.099, 6.787, 11.711], [8.18, 1.117, 5.999], [0.695, 7.567, 5.627], [9.844, 1.242, 8.009], [0.072, 10.287, 5.806], [0.232, 5.026, 5.157], [1.554, 9.768, 10.385], [2.716, 5.594, 5.571], [6.854, 4.629, 5.852], [5.634, 1.477, 6.219], [7.288, 1.22, 8.41], [8.776, 2.445, 10.17], [9.772, 1.103, 6.357], [8.347, 10.365, 11.66], [5.046, 8.304, 6.799], [3.22, 8.6, 8.528], [7.437, 5.235, 10.445], [7.658, 6.568, 9.549], [6.85, 6.189, 6.362], [1.722, 8.72, 9.205], [0.929, 5.877, 7.585], [10.278, 2.436, 5.559], [1.203, 6.704, 11.393], [7.044, 1.832, 6.914], [7.514, 5.295, 19.381], [3.113, 3.093, 21.95], [4.903, 9.916, 19.356], [1.864, 6.585, 23.536], [5.967, 4.84, 23.96], [6.183, 4.167, 17.027], [1.37, 9.457, 20.162], [0.718, 4.836, 23.962], [1.865, 3.087, 23.536], [4.434, 6.598, 18.04], [8.362, 3.087, 21.95], [7.7, 7.561, 18.293], [10.268, 6.493, 17.944], [9.776, 8.335, 22.432], [7.114, 3.088, 23.537], [2.22, 4.596, 19.429], [3.856, 2.998, 19.78], [0.72, 8.336, 23.956], [4.527, 8.339, 22.432], [5.641, 10.089, 22.146], [4.521, 4.89, 20.364], [6.109, 2.185, 17.628], [3.846, 0.815, 15.303], [0.719, 1.338, 23.959], [8.361, 6.59, 21.95], [0.362, 0.033, 18.846], [2.898, 10.063, 18.939], [4.597, 8.015, 15.995], [3.16, 4.841, 23.908], [6.314, 6.029, 17.894], [0.39, 6.584, 22.146], [6.713, 0.331, 18.858], [4.544, 8.201, 20.306], [2.871, 8.623, 15.079], [8.755, 0.51, 18.754], [9.859, 8.452, 20.31], [0.392, 3.088, 22.146], [3.111, 10.087, 21.948], [4.5, 1.181, 20.411], [9.777, 4.836, 22.433], [2.019, 1.926, 19.708], [6.012, 3.019, 19.512], [0.679, 3.362, 19.606], [8.157, 2.4, 18.182], [8.411, 1.341, 23.908], [1.863, 10.086, 23.533], [9.1, 6.744, 19.485], [4.167, 5.211, 12.738], [1.402, 7.445, 16.453], [9.777, 1.338, 22.432], [5.969, 1.338, 23.962], [7.113, 6.588, 23.535], [7.896, 3.412, 19.929], [3.161, 8.338, 23.907], [3.331, 6.452, 19.735], [3.161, 1.339, 23.901], [6.373, 6.849, 16.033], [8.408, 4.839, 23.905], [4.527, 4.839, 22.433], [0.529, 2.822, 17.686], [8.412, 8.338, 23.908], [8.361, 10.089, 21.951], [1.927, 0.892, 17.765], [5.64, 3.088, 22.148], [3.112, 6.588, 21.95], [5.97, 8.34, 23.959], [9.572, 1.896, 20.202], [0.388, 10.087, 22.146], [9.681, 7.247, 15.738], [4.529, 1.338, 22.43], [7.115, 10.088, 23.537], [5.64, 6.59, 22.145], [1.747, 2.08, 15.963], [0.99, 3.207, 16.408], [2.154, 5.636, 14.269], [1.865, 8.698, 16.02], [4.792, 4.22, 10.592], [8.914, 10.376, 16.981], [0.076, 7.044, 16.721], [4.961, 4.601, 11.895], [2.191, 1.518, 13.38], [8.801, 3.866, 12.378], [6.352, 1.332, 15.836], [7.983, 8.681, 15.987], [4.035, 2.088, 17.92], [9.75, 4.735, 20.268], [1.479, 9.886, 16.505], [5.506, 4.634, 14.784], [4.968, 9.217, 17.503], [1.784, 7.658, 19.686], [2.114, 9.877, 12.577], [0.852, 4.321, 15.753]]}, "structure_after_r2SCAN": {"cell_angstrom": [10.5, 10.5, 29.0], "elements": "Si O Si O Si O Si Si O O O Si O Si O O O Si O O O O Si O Si O O O O Si O O O O O O Si Si Si Si Si O O O O O Si O O O O O O O O O Si O O O Si Si O O O Si O Si O O Si Si O O Hf Hf O O Hf O Hf O O O O Hf Hf O Hf O Hf O O Hf O O O O O Hf O Hf O O O O Hf O O O O Hf O O Hf O O Hf Hf O O Hf O Hf Hf O Hf O O O Hf O O O Hf O O O O O O Hf Hf O O B La B O O B B O O O La O O O La O O La O", "tags": "01010000111111011111110110011001001011101000011110000010000101001101001012122112212112211222111221112121111122121111221112221212122122122212122211111111111111111111", "positions_angstrom": [[3.743, 9.258, 7.135], [4.834, 1.785, 10.92], [0.996, 9.025, 6.294], [4.33, 10.052, 12.233], [5.669, 6.847, 7.301], [3.729, 0.395, 7.349], [1.188, 6.043, 5.974], [9.689, 3.949, 5.743], [7.823, 6.308, 12.812], [4.193, 6.592, 15.361], [9.153, 1.108, 12.42], [8.724, 1.147, 9.161], [1.385, 7.314, 9.908], [1.359, 3.883, 10.734], [6.398, 7.084, 8.726], [1.848, 7.647, 12.598], [5.747, 1.465, 13.426], [7.618, 4.87, 11.981], [0.272, 4.461, 9.691], [8.929, 10.342, 10.123], [6.208, 4.254, 12.467], [3.791, 3.838, 14.679], [3.985, 4.706, 6.096], [6.814, 10.598, 11.538], [5.382, 0.71, 12.013], [5.349, 4.508, 5.17], [6.988, 3.467, 7.004], [0.543, 2.791, 11.62], [5.887, 9.787, 14.999], [10.188, 5.199, 8.409], [9.614, 4.097, 7.37], [8.755, 9.025, 12.58], [8.946, 6.193, 8.693], [3.477, 3.138, 6.334], [1.687, 5.228, 11.627], [4.702, 2.614, 8.416], [5.587, 0.9, 14.944], [8.674, 7.493, 12.006], [4.246, 2.947, 9.964], [4.295, 1.884, 7.031], [9.454, 2.53, 11.662], [2.595, 9.152, 5.986], [4.532, 5.652, 7.346], [8.241, 4.316, 5.038], [0.747, 9.041, 7.904], [2.608, 3.115, 10.059], [3.098, 2.383, 14.749], [7.93, 7.736, 10.603], [10.082, 6.776, 11.771], [8.18, 1.117, 5.999], [0.695, 7.567, 5.627], [9.844, 1.242, 8.009], [0.072, 10.287, 5.806], [0.232, 5.026, 5.157], [1.63, 9.871, 10.367], [2.716, 5.594, 5.571], [6.854, 4.629, 5.852], [5.634, 1.477, 6.219], [7.288, 1.22, 8.41], [8.825, 2.415, 10.176], [9.772, 1.103, 6.357], [8.381, 10.362, 11.66], [5.046, 8.304, 6.799], [3.22, 8.6, 8.528], [7.44, 5.197, 10.426], [7.654, 6.549, 9.55], [6.85, 6.189, 6.362], [1.728, 8.781, 9.213], [0.929, 5.877, 7.585], [10.278, 2.436, 5.559], [1.179, 6.807, 11.414], [7.044, 1.832, 6.914], [7.774, 5.757, 19.465], [3.407, 3.6, 22.086], [5.17, 10.403, 19.455], [2.159, 7.092, 23.672], [6.262, 5.347, 24.096], [6.438, 4.622, 17.036], [1.64, 9.977, 20.293], [1.012, 5.343, 24.098], [2.159, 3.595, 23.672], [4.675, 7.023, 18.137], [8.657, 3.594, 22.086], [7.888, 8.049, 18.448], [10.474, 6.968, 18.115], [10.07, 8.842, 22.568], [7.409, 3.595, 23.673], [2.488, 5.132, 19.57], [4.143, 3.485, 19.904], [1.014, 8.843, 24.092], [4.821, 8.847, 22.568], [5.936, 10.596, 22.282], [4.812, 5.391, 20.499], [6.39, 2.671, 17.698], [4.085, 1.263, 15.438], [1.014, 1.845, 24.095], [8.656, 7.098, 22.086], [0.65, 0.573, 18.991], [3.175, 10.601, 19.092], [4.761, 8.427, 16.108], [3.455, 5.348, 24.044], [6.557, 6.467, 17.973], [0.685, 7.091, 22.282], [6.985, 0.806, 18.915], [4.852, 8.701, 20.429], [3.03, 9.026, 15.172], [9.05, 1.032, 18.892], [10.13, 8.956, 20.443], [0.687, 3.595, 22.282], [3.405, 10.594, 22.084], [4.798, 1.685, 20.544], [10.072, 5.343, 22.569], [2.288, 2.469, 19.829], [6.273, 3.512, 19.584], [0.953, 3.899, 19.687], [8.424, 2.911, 18.306], [8.706, 1.848, 24.044], [2.158, 10.593, 23.669], [9.302, 7.249, 19.64], [4.33, 5.614, 12.678], [1.549, 7.948, 16.604], [10.072, 1.845, 22.568], [6.263, 1.845, 24.098], [7.407, 7.096, 23.671], [8.153, 3.902, 20.064], [3.456, 8.845, 24.043], [3.607, 6.945, 19.871], [3.455, 1.847, 24.037], [6.568, 7.307, 16.135], [8.703, 5.346, 24.041], [4.821, 5.346, 22.569], [0.847, 3.336, 17.77], [8.706, 8.846, 24.044], [8.655, 10.596, 22.087], [2.227, 1.409, 17.875], [5.935, 3.595, 22.284], [3.406, 7.095, 22.086], [6.264, 8.848, 24.095], [9.844, 2.417, 20.332], [0.683, 10.594, 22.282], [9.782, 7.833, 15.979], [4.823, 1.845, 22.566], [7.409, 10.595, 23.673], [5.935, 7.097, 22.281], [1.991, 2.533, 16.016], [1.236, 3.653, 16.449], [2.373, 5.961, 14.273], [2.062, 9.163, 16.151], [4.732, 4.371, 10.593], [9.233, 10.922, 17.13], [0.227, 7.574, 16.899], [4.978, 4.791, 11.881], [2.419, 1.78, 13.459], [8.762, 3.815, 12.382], [6.597, 1.697, 15.929], [8.089, 9.28, 16.234], [4.307, 2.561, 18.031], [10.012, 5.242, 20.404], [1.791, 10.368, 16.673], [5.766, 5.155, 14.778], [5.174, 9.632, 17.617], [2.094, 8.189, 19.833], [2.182, 10.126, 12.582], [1.025, 4.739, 15.759]]}, "run_times": ["melt and quench of 2 cells with the learned potential PET-MAD, 64 runs (164 atoms): 2,577 to 6,967 s each on 4 vCPUs (AMD EPYC, Intel Xeon).", "r²SCAN relaxation, 128 runs (164 atoms): 108 to 1,309 s each on 16 vCPUs (AMD EPYC, Intel Xeon).", "HSE06 single point, 4 runs (164 atoms): 462 to 639 s each on 16 vCPUs (AMD EPYC)."]}